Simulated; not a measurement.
{"title": "HCl turning NH₂ into NH₃, on bare AlN(10-10) (after 2 HCl)", "sort": "an anion's removal by an acid", "process": "chemical etching, by neutral molecules or atoms in a vacuum, with no ions, light or solvent", "equation": "*Al + *NH₂ + HCl(g) → *Al–Cl + NH₃(g)", "notation": "A star marks an atom that is bound to the rest of the solid, a dot a dangling bond, and (g) one molecule or atom in the gas. A cation is written with every halogen that touches it, shared ones included, and without its other anions, so that isn't its valence.", "surface": "bare AlN(10-10). The surface had already been through *Al + *N + HCl(g) → *Al–Cl + *N–H. Then came *Al + *NH + HCl(g) → *Al–Cl + *NH–H. Each earlier step gave the lowest such product that a search found, whatever its barrier.", "molecules": ["HCl, hydrogen chloride"], "series": [{"series": "A molecule parts over two of the surface's atoms (the etchant: HCl; the proton's relay: none; the earlier steps: 2 × HCl on one anion; the atoms to which its halves are drawn: a cation and NH₂)", "what_changes": "the surface and its site", "here": "bare AlN(10-10); Al and NH₂"}, {"series": "A molecule parts over two of the surface's atoms (the etchant: HX; the proton's relay: none; the surface: bare AlN(10-10); the earlier steps: 2 × HX on one N; the atoms to which its halves are drawn: Al and NH₂)", "what_changes": "the halogen X", "here": "Cl"}], "method": {"slab": "The slab was cut from the bulk crystal, with 4 bilayers and a bare, relaxed back. The lowest 2 are held. For this record DFT relaxed all but the 48 held atoms of the slab's 100 (Al₄₈N₄₈H₂Cl₂), in a periodic cell of 10.56 by 9.95 Å at 118° (0.93 nm²) that is 25 Å high. The cell's sides and the held atoms' places were set beforehand, with our DFT code, another plane-wave PAW code.", "dft": "Plane-wave PAW DFT in VASP 6.6.1, with a cutoff of 500 eV, the Γ point alone, Gaussian smearing of 0.01 eV and a dipole correction. Each gas is one molecule in a box, at the same cutoff. The PAW datasets are VASP's Al, Cl_h, H_GW and N_GW_new, whose projectors are applied in real space on slabs. Structures were converged on r²SCAN+rVV10's own forces, to 0.03 eV/Å unless a doubt says otherwise, by our optimiser, in which a learned potential only chooses the next point. Each energy is then a single point from a fresh start, with its total moment held at a whole number. Where a closed shell on a slab had orbitals that polarise easily, or a narrow gap, a start with opposed moments was tried too, and a triplet if that won, if the gap was narrow or, in r²SCAN+rVV10, if one atom had filled and empty levels close together. A molecule with a small gap was tried at other total moments. Other methods began from r²SCAN+rVV10's moments, and on a slab kept an open shell's total. The lowest state is given, and that search can miss a lower one. The values in HSE06-D3(BJ), rev-vdW-DF2 and RPBE are such single points on r²SCAN+rVV10's structures, and not those methods' own minima or saddles. RPBE has no dispersion term, so can put a state that dispersion binds, as it does a large adsorbed molecule, far too high. Short launches in RPBE start each run, seed its spins, and print the charges of r²SCAN+rVV10's orbitals, which they then hold still. Their energies and forces, of which VASP can warn, aren't used. HSE06's exact exchange is on VASP's coarser grid (PRECFOCK = Fast), which by an estimate puts about 1% of such cases off by 0.02 to 0.05 eV, or over 10% of a small value.", "search": "Paths were searched with the potential PET-MAD (PET-MAD-S 1.6, learned from r²SCAN without spin), with D3(BJ) added. From 4 choices of reacting atoms it relaxed 286 poses with the bonds half made, tried to climb from 4 of them to saddles, and drove the bonds from 78 other starts, and found 1 path. The choices were of these sorts: over two bonded atoms; over two atoms that aren't bonded. One of the lowest paths was then tried in DFT. A path, or another reaction altogether, may exist. Beside those counts, a second search from 24 new starts, with another learned potential, offered DFT no further path. The lowest product was also sought by a second search, from new starts.", "zero_point_terms": "They are harmonic, from the vibrations of 13 atoms at and around the reacting bonds, with all the others held. DFT's are from central differences of 0.03 Å, which soften the turning of an X–H, so that a free H₂'s or HF's reads up to about 200i cm⁻¹. "}, "known_errors": ["This sort of step hasn't been checked against measurements. Where 17 saddles from the same search were set against experiments, mostly for small molecules on silicon and metals, r²SCAN+rVV10's energy from the gas was off by 0.38 eV on average (70% of their mean size), and too low in 16. These checks, and any counts of repeated searches, are from calculations in our DFT code, another code. The quickest 26 of 28 steps that were searched afresh in both codes had the same sort of outcome, though in one a search found only a part of the path. Their r²SCAN+rVV10 barriers and other energies differed by a mean 0.018 eV (under 2%), and by at most 0.05 eV but for two reaction energies (0.13 and 0.28 eV), whose searches probably found different products. The other 2 weren't compared.", "In a random 44 steps with a whole barrier, a harder search from another seed moved that by a mean 0.04 eV (3%), and lowered no highest saddle by over 0.05 eV, but in two it found only a barrier 0.3 or 0.5 eV (5 or 48%) higher. Of eight with a partial or stray path, it lowered one by 1.05 eV (75% of those barriers' mean). Of 11 with no barrier, it gave a saddle in one. ", "Energies are electronic ones, extrapolated to no smearing, with no zero-point, thermal or entropy terms and no spin–orbit coupling. They hold for this slab and coverage, and the slab's size wasn't varied for this case.", "A surface that earlier steps prepared may not be in its lowest form. "], "doubts": ["Some of these results are doubtful; see the notes after them."], "reacting_bonds": {"mechanism_searched": "The molecule's Cl goes to Al. Its H goes to NH₂, which leaves as NH₃.", "where_the_product's_search_began": "over two bonded atoms", "bonds_to_form": ["Al76–Cl101", "N91–H102"], "bonds_to_break": ["Cl101–H102"], "bonds_free_to_break_or_stay": ["N91–Al74", "N91–Al76"]}, "outcome": "No path for this step was found, so the barrier is unknown. The search ended thus: “It reacted in another way first.” The product is the lowest that a separate search with the potential found, relaxed by DFT.", "values": [{"quantity": "barrier", "definition": "No path was found.", "eV": null}, {"quantity": "reaction energy", "definition": "The energy of the products apart less that of the reactants apart. It's negative where the step releases energy.", "eV": {"r²SCAN+rVV10": 0.37, "HSE06-D3(BJ)": 0.3, "rev-vdW-DF2": 0.33, "RPBE": 0.34}, "agreement": "The slab's 3 methods with dispersion agree on the sign, and span 0.07 eV, or 19% of r²SCAN+rVV10's value. RPBE, without dispersion, has the same sign as r²SCAN+rVV10.", "zero_point_term_to_add_eV": {"r²SCAN+rVV10": 0.04}}], "states": {"about": "All of these are r²SCAN+rVV10's, unless a key names another method. An atom's number is its place in the cell, and a bonded neighbour is any atom within about 1.3 times the sum of the covalent radii, which at a saddle can be a mere contact. Stiff vibrations are the harmonic ones above 1300 cm⁻¹, of the atoms around the reacting bonds alone. A slab's gap and edges are those of the whole thin slab at its k-points, surface states and underside included, so they aren't the material's own. Where a molecule has no bound empty level, its LUMO is a state of its box. The dipole is the whole cell's, and is positive where its positive end is on top. Bader's charges are from VASP's smooth valence density, in basins that critic2 found, and in tests lay up to 0.23 e from those of our DFT code (about 6% of Si's, and 10% of H's). ", "in_order": [{"state": "the surface before the step", "is": "a minimum", "lengths_Å": {"N91–Al74": 1.89, "N91–Al76": 1.89}, "stiff_vibrations_per_cm": [1604, 3244, 3415], "bonded_neighbours_Å": {"Al74": "N96 1.81, N91 1.89, N80 1.90, N67 1.91", "Al76": "N93 1.81, N91 1.89, N82 1.90, N69 1.91", "N91": "H98 1.02, H100 1.03, Al74 1.89, Al76 1.89"}, "bader_charges_e": {"Al74": 2.41, "Al76": 2.41, "N91": -1.76}, "gap_eV": {"r²SCAN+rVV10": 3.21, "HSE06-D3(BJ)": 3.99}, "band_edges_from_the_vacuum_eV": {"r²SCAN+rVV10": {"highest_filled": -6.79, "lowest_empty": -3.58}, "HSE06-D3(BJ)": {"highest_filled": -7.36, "lowest_empty": -3.37}}, "dipole_e_Å": -0.49}, {"state": "the arriving gas", "is": "a molecule of HCl", "lengths_Å": {"Cl101–H102": 1.28}, "stiff_vibrations_per_cm": [2979], "bonded_neighbours_Å": {"Cl101": "H102 1.28", "H102": "Cl101 1.28"}, "bader_charges_e": {"Cl101": -0.3, "H102": 0.3}, "homo_lumo_gap_eV": {"r²SCAN+rVV10": 7.79, "HSE06-D3(BJ)": 8.3}}, {"state": "the surface after the step", "is": "a minimum", "lengths_Å": {"Al76–Cl101": 2.23}, "bonded_neighbours_Å": {"Al74": "N96 1.79, N80 1.87, N67 1.89, Cl101 2.23", "Al76": "N93 1.79, N82 1.87, N69 1.89, Cl101 2.23", "Cl101": "Al74 2.23, Al76 2.23"}, "bader_charges_e": {"Al74": 2.4, "Al76": 2.4, "Cl101": -0.87}, "gap_eV": {"r²SCAN+rVV10": 3.2, "HSE06-D3(BJ)": 3.95}, "band_edges_from_the_vacuum_eV": {"r²SCAN+rVV10": {"highest_filled": -7.2, "lowest_empty": -4.0}, "HSE06-D3(BJ)": {"highest_filled": -7.76, "lowest_empty": -3.8}}, "dipole_e_Å": -0.71, "other_bonds_since_the_reactants": "Al74–Cl101 formed"}, {"state": "the leaving gas", "is": "a molecule of NH₃", "lengths_Å": {"N91–H102": 1.01}, "stiff_vibrations_per_cm": [1662, 1662, 3443, 3565, 3565], "bonded_neighbours_Å": {"N91": "H102 1.01, H98 1.01, H100 1.01", "H102": "N91 1.01"}, "bader_charges_e": {"N91": -1.2, "H102": 0.39}, "homo_lumo_gap_eV": {"r²SCAN+rVV10": 6.21, "HSE06-D3(BJ)": 6.76}}]}, "structures": {"about": "Positions in Å of the reacting groups and the atoms that hold them, with the vacuum along +z. The minima and saddles are r²SCAN+rVV10's. The slab is periodic in its plane, so two bonded atoms may be printed a cell apart.", "the surface before the step": "N67 -4.40 8.28 12.25; N69 -1.70 9.72 12.25; Al74 -4.75 8.81 14.05; Al76 -1.94 10.31 14.05; N80 -5.57 10.52 14.02; N82 -2.91 11.95 14.02; N91 -3.17 9.22 14.99; N93 -0.32 10.44 14.85; N96 -5.76 7.53 14.85; H98 -2.75 8.44 15.49; H100 -3.47 9.79 15.80", "the surface after the step": "N67 -4.40 8.28 12.25; N69 -1.70 9.72 12.25; Al74 -4.84 8.78 14.01; Al76 -1.87 10.37 14.01; N80 -5.57 10.51 14.02; N82 -2.90 11.93 14.02; N93 -0.29 10.44 14.84; N96 -5.78 7.51 14.84; Cl101 -3.05 9.01 15.32"}, "notes_on_the_results": {"doubts": ["One of the potential's lowest adsorbed complexes reacted as DFT relaxed it, by this step or another, so there may be a way with no barrier."]}, "run_times": ["search for the lowest product with the learned potential PET-MAD and D3(BJ), 3 runs (98 to 102 atoms): 215 to 254 s each on 16 vCPUs (AMD EPYC, Intel Xeon).", "r²SCAN+rVV10 relaxation in VASP, with the learned potential PET-MAD choosing the steps, 3 runs (96 to 98 atoms): 227 to 333 s each on 16 vCPUs (AMD EPYC).", "r²SCAN+rVV10 single point in VASP, after a rough start in RPBE, 13 runs (96 to 102 atoms): 147 to 271 s each on 32 vCPUs (AMD EPYC, Intel Xeon).", "r²SCAN+rVV10 relaxation of a molecule in VASP, with the learned potential PET-MAD choosing the steps, 3 runs (2 to 4 atoms): 57 to 97 s each on 8 vCPUs (AMD EPYC).", "r²SCAN+rVV10 single point of a molecule in VASP, after a rough start in RPBE, 3 runs (2 to 4 atoms): 91 to 110 s each on 8 vCPUs (AMD EPYC, Intel Xeon).", "r²SCAN+rVV10 relaxation in VASP, with the learned potential PET-MAD choosing the steps, 10 runs (98 to 102 atoms): 146 to 845 s each on 32 vCPUs (AMD EPYC, Intel Xeon).", "relaxations with the learned potential PET-MAD and D3(BJ), 2 runs (98 to 100 atoms): 159 to 201 s each on 8 vCPUs (AMD EPYC, Intel Xeon).", "search for the step's paths with the learned potential PET-MAD and D3(BJ), 2 runs (102 atoms): 4,005 to 7,377 s each on 16 vCPUs (AMD EPYC).", "starts for a second search with the learned potential PET-MAD and D3(BJ), 2 runs (102 atoms): 177 to 193 s each on 8 vCPUs (AMD EPYC).", "searches for saddles and their ends with a learned potential, and not DFT, 2 runs (102 atoms): 55 to 64 s each on one shared H100.", "first guesses at the step's saddles with the learned potential PET-MAD and D3(BJ) (102 atoms): 178 s on 16 vCPUs (AMD EPYC).", "relaxations with a learned potential, and not DFT (98 atoms): 38 s on one shared H100.", "checks of the proposed structures with the learned potential PET-MAD and D3(BJ) (102 atoms): 45 s on 8 vCPUs (Intel Xeon).", "rev-vdW-DF2 single point of a molecule in VASP, after a rough start in RPBE, 2 runs (2 to 4 atoms): 33 to 48 s each on 8 vCPUs (AMD EPYC).", "RPBE single point of a molecule in VASP, after a rough start in RPBE, 2 runs (2 to 4 atoms): 18 to 26 s each on 8 vCPUs (AMD EPYC).", "HSE06-D3(BJ) single point of a molecule in VASP, after a rough start in RPBE, 2 runs (2 to 4 atoms): 27 to 37 s each on 8 vCPUs (AMD EPYC).", "rev-vdW-DF2 single point in VASP, after a rough start in RPBE, 2 runs (98 to 100 atoms): 111 to 156 s each on 16 vCPUs (Intel Xeon).", "RPBE single point in VASP, after a rough start in RPBE, 2 runs (98 to 100 atoms): 96 to 127 s each on 16 vCPUs (Intel Xeon).", "HSE06-D3(BJ) single point in VASP, after a rough start in RPBE, 2 runs (98 to 100 atoms): 230 to 499 s each on 32 vCPUs (AMD EPYC).", "r²SCAN+rVV10 force constants by finite differences in VASP, 2 runs (98 to 100 atoms): 2,062 to 2,236 s each on 32 vCPUs (AMD EPYC).", "r²SCAN+rVV10 force constants by finite differences in VASP, 2 runs (2 to 4 atoms): 359 to 451 s each on 8 vCPUs (AMD EPYC).", "r²SCAN+rVV10 search for saddles and their ends in VASP, with the learned potential PET-MAD choosing the steps (102 atoms): 6,288 s on 32 vCPUs (AMD EPYC)."]}